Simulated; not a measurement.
{"formula": "MnPtTeO6", "space_group": "P-31c", "property": "a calculation that gave no result", "of": {"calculation": "magnetocrystalline anisotropy", "settings": {"functional": "r2SCAN", "self-consistent": false}}, "method": {"name": "magnetocrystalline anisotropy, for the crystal as relaxed in r²SCAN+U (U = 1.7 eV on Mn)", "program": "dft"}, "notes": ["The remaining notes are on the crystal's structure and ground state.", "In our tests on oxides of divalent Mn or Ni, the gap in r²SCAN with a U was mostly too narrow, by up to 1.8 eV.", "r²SCAN+U can choose the wrong magnetic order, or give one to a crystal that really has none."], "structure": {"cell": {"a": 5.168, "c": 9.218}, "sites": [["Mn", "2b", 0, 0, 0], ["Pt", "2c", "1/3", "2/3", 0.25], ["Te", "2d", "2/3", "1/3", 0.25], ["O", "12i", 0.0093, 0.3585, 0.6353]], "relaxed_in": "r²SCAN+U (U = 1.7 eV on Mn)", "starting_structure": "a calculated one from the Alexandria database"}, "ground_state": {"method": "r²SCAN+U", "program": "dft", "energy_above_hull_meV_per_atom": 0, "magnetic_order": "antiferromagnetic"}, "notes_on_the_results": {"notes": ["The anisotropy is not settled, since spin–orbit coupling cants the spins or mixes the levels too strongly for second variation to hold. Second variation gives K = 0.276 MJ/m³, which isn't given as a value. Spin–orbit coupling is added to the collinear state by second variation. In r²SCAN the spin moments within atomic spheres are Mn ±4.26 μB. This calculation leaves out the U, so its moments and gap differ from the ground state's. Without spin–orbit coupling, and on a rough k-mesh, the gap is about 2.1 eV. The finest k-mesh has 384 points, with 123 empty bands and a smearing of 0.05 eV."]}, "run_times": {"this_calculation": ["r²SCAN single point with force-theorem magnetic anisotropy (18 atoms, 48 k-points, spin-polarised): 44 s on 4 vCPUs (AMD EPYC).", "r²SCAN single point with force-theorem magnetic anisotropy (18 atoms, 48 k-points, 384-point k-mesh for the non-self-consistent bands, spin-polarised): 48 s on 16 vCPUs (AMD EPYC).", "pymatgen, Ewald sums of magnetic dipoles: 1 s on 4 vCPUs (Intel Xeon).", "Together these used 16 vCPU-minutes."]}}